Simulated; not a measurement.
{"formula": "Ba6AmCl2F12", "space_group": "P-6", "property": "refractive index and optical absorption", "method": {"name": "r²SCAN by independent particles, moved to HSE06's gap, without excitons, local fields, phonons or spin–orbit coupling", "program": "dft", "known_error": "In our test on PbTe, whose gap spin–orbit coupling nearly closes, this method falsely made it a solar cell of 28% efficiency."}, "notes": ["Spin–orbit coupling, which is left out, splits a partly filled f shell, and may change the gap and this spectrum markedly.", "The onsets share the error of HSE06's gap. We have no test on such magnets, and in our tests on four magnetic dioxides of actinides HSE06 missed the measured gap by 0.3 eV on average.", "The remaining notes are on the crystal's structure and ground state.", "Nearly all the compounds of Am from which the hull is built are copies of like elements' compounds, so a missing competing phase is likelier than usual.", "In our tests against measurement, r²SCAN bound trivalent americium too weakly, by about 0.8 eV for each Am atom, and tetravalent by 0.4. So it can make americium divalent where it really isn't.", "r²SCAN puts the filled 5f levels of americium too high and the empty ones too low, so the real gap may be much wider than r²SCAN's, as it was by 1.5 to 2 eV in our tests of three dioxides.", "With spin–orbit coupling a gap in r²SCAN is usually too narrow, so it needn't be nearer the real one than the gap without.", "r²SCAN can choose the wrong magnetic order, or give one to a crystal that really has none."], "caution": "Some of these results are doubtful; see the notes after them.", "values": {"refractive_index_at_long_wavelengths": 1.64, "electronic_permittivity": 2.68, "refractive_index_at_589_nm": 1.66, "refractive_index_at_589_nm_by_polarisation": {"across c": 1.66, "along c": 1.65}, "birefringence_at_long_wavelengths": 0.01, "birefringence_at_589_nm": 0.013, "abbe_number": null, "onset_of_direct_absorption_at_1_per_μm_eV": 3.74, "onset_above_band_gap_eV": 1.16, "onset_of_direct_absorption_at_10_per_μm_eV": 4.19, "direct_absorption_at_589_nm_per_μm": 0, "efficiency_of_an_ideal_solar_cell_0.5_μm_thick_by_direct_absorption_percent": 2.7}, "structure": {"cell": {"a": 10.538, "c": 4.159}, "sites": [["Ba", "3j", 0.4042, 0.1094, 0], ["Ba", "3k", 0.1111, 0.7127, 0.5], ["Am", "1a", 0, 0, 0], ["Cl", "1c", "1/3", "2/3", 0], ["Cl", "1f", "2/3", "1/3", 0.5], ["F", "3j", 0.1199, 0.2648, 0], ["F", "3j", 0.4327, 0.3714, 0], ["F", "3k", 0.0504, 0.4343, 0.5], ["F", "3k", 0.2067, 0.111, 0.5]], "relaxed_in": "r²SCAN", "starting_structure": "a guess, made by putting other elements into another crystal's structure, with its cell estimated from like compounds, by learned potentials and a fit to DFT's volumes"}, "ground_state": {"method": "r²SCAN", "program": "dft", "energy_above_hull_meV_per_atom": 6, "magnetic_order": "ferromagnetic", "kind_of_order_is_decided_in_this_method": false}, "notes_on_the_results": {"notes": ["Spin–orbit coupling takes much of r²SCAN's gap, so this spectrum, which lacks it, may be far from the real one.", "Every transition is moved up by 1.36 eV, which makes the least direct gap 2.69 eV, as in HSE06. The band gap in HSE06 is 2.58 eV, and without phonons nothing is absorbed between the two.", "The transition across r²SCAN's least direct gap, at Γ, is weak: its Kane energy 2|p|²/m is 0.03 eV, as a mean over polarisations (0.00 across c and 0.08 along c). No transition at that point up to 3.0 eV higher has a mean Kane energy of 1 eV.", "Direct absorption that is under 1 per μm, but can still matter in a thick piece, begins at the least direct gap of 2.69 eV.", "Some polarisation reaches 1 per μm at 3.34 eV, but from 3.45 to 3.72 eV none does, and only at 3.86 eV do they all. By axis, it is first reached at 3.72 eV across c and 3.34 eV along c. In between, the strongest absorption falls back to 0.65 per μm, at 3.52 eV.", "Up to 10 eV, the mean ε₂, smoothed by 0.1 eV, has peaks of 0.74 at 4.2 eV and 0.28 at 6.2 eV.", "The mean index rises by 0.0199 from 656 to 486 nm, for an Abbe number of 33.1, which doesn't count, since the crystal absorbs at or near those wavelengths.", "Sunlight (AM1.5G) offers 5.2 mA/cm² above the band gap of 2.58 eV, of which a film 500 nm thick on a mirror, with no reflection at its front, absorbs 1.3 by direct transitions. With only the radiative loss of a perfect absorber with that gap, a film's efficiency would be 2.7%. That is as uncertain as the absorption near the edge.", "The shift exceeds the gap that it corrects, so the strength of the absorption near the edge is uncertain. Where that absorption is strong, the index is uncertain too, even at long wavelengths. In a magnet one shift for all transitions is crude, and those within an ion's own shell, which colour many such crystals, are missing. With Am, spin–orbit coupling could lower the edge by anything from almost nothing to about 1.2 eV, and no value from this spectrum is corrected for that. If p, d or f levels of Am form a band edge, spin–orbit coupling mixes them, which can brighten a weak or forbidden transition, though not one that parity forbids, and can shrink the spread between polarisations. r²SCAN misplaces the f levels of Am, so the transitions from or to them are unreliable.", "A weaker band lies below the main absorption, and the onset at 1 per μm may be either's.", "The remaining notes are on the crystal's structure and ground state.", "The magnetic order is undecided, since the lowest states are too close to rank with confidence.", "The gap depends on the order: in r²SCAN and on the same k-points, another state, with opposed spins and no net moment, has a gap that is 0.11 eV wider."]}, "run_times": {"this_property": ["HSE06 single point with band energies (21 atoms, 20 k-points, bands at 5 k-points, spin-polarised): 6.6 min on 16 vCPUs (Intel Xeon).", "r²SCAN single point with independent-particle optics, 2 runs (21 atoms, 160 k-points, spin-polarised): 2.3 min (1 k-point for the optics, 72 empty bands) and 27 min (120 empty bands, k·p interpolation between the k-points) on 16 vCPUs (Intel Xeon).", "Together these used 9.6 vCPU-hours."]}}